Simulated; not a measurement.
{"formula": "CsPTeSe3", "space_group": "C2/m", "property": "relaxed structure and formation energy", "method": {"name": "r²SCAN+rVV10", "program": "dft"}, "notes": ["A learned potential took the relaxation's first steps, and DFT finished it. No distortion of lower symmetry was looked for, except any that an order of spins or orbitals brings, so the crystal may be unstable against one.", "The values with spin–orbit coupling rest on a further run, with no atom moved. All the others leave it out.", "The hull is built from a list of measured and predicted phases of these elements, in the same method. Most of those were relaxed by a learned potential and then loosely by DFT, which in a few left the potential's cell as it was.", "A label such as Se1 counts that element's sites, in the structure's order.", "Our list of phases has no other structure of this formula, so none was compared."], "caution": "Some of these results are doubtful; see the notes after them.", "values": {"formation_energy_eV_per_atom": -0.552, "energy_above_hull_meV_per_atom": 10, "cohesive_energy_eV_per_atom": 3.04, "band_gap_eV": 0.28, "gap_is_direct": false, "least_direct_gap_eV": 0.68, "density_g_per_cm3": 4.59, "volume_Å3_per_atom": 31.86, "magnetic_order": "none", "formation_energy_with_spin_orbit_eV_per_atom": -0.553, "band_gap_with_spin_orbit_eV": 0.28, "least_direct_gap_with_spin_orbit_eV": 0.67, "dimensions_of_bonding": 3, "is_polar": false, "nearest_neighbours_Å": {"P–Se": 2.13, "Te–Se": 2.79, "Cs–Se": 3.69}, "neighbours": {"Cs": "9 Se at 3.69 to 3.97 Å and 4 Te (2 at 3.93 and 2 at 4.40 Å)", "P": "3 Se (1 at 2.13 and 2 at 2.22 Å) and 1 P at 2.24 Å", "Te": "2 Se at 2.79 Å, 1 Te at 2.96 Å and 4 Cs (2 at 3.93 and 2 at 4.40 Å)", "Se1": "1 P at 2.13 Å and 3 Cs (2 at 3.69 and 1 at 3.83 Å)", "Se2": "1 P at 2.22 Å, 1 Te at 2.79 Å (P–Se–Te 94°) and 3 Cs (1 at 3.73, 1 at 3.79 and 1 at 3.97 Å)"}, "shortest_distances_of_other_pairs_Å": {"Cs–P": 4.19}, "lowest_mixture_of_other_formulas": [{"formula": "CsPSe3", "space_group": "P3_121", "share_of_atoms": 0.833, "formation_energy_eV_per_atom": -0.675, "structure_is_by_analogy": true}, {"formula": "Te", "share_of_atoms": 0.167}], "energy_above_that_mixture_meV_per_atom": 10}, "structure": {"cell": {"a": 12.668, "b": 7.377, "c": 8.945, "beta": 113.81}, "sites": [["Cs", "4i", 0.1897, 0, 0.7619], ["P", "4i", 0.4806, 0, 0.366], ["Te", "4g", 0, 0.2995, 0], ["Se", "4i", 0.2983, 0, 0.2284], ["Se", "8j", 0.0814, 0.2647, 0.3393]], "relaxed_in": "r²SCAN+rVV10", "before_relaxation": {"source": "a calculated one from the Alexandria database", "space_group": "C2/m", "cell": {"a": 13.378, "b": 7.659, "c": 9.164, "beta": 114.02}, "sites": [["Cs", "4i", 0.1954, 0, 0.7571], ["P", "4i", 0.4774, 0, 0.3653], ["Te", "4g", 0, 0.3078, 0], ["Se", "4i", 0.3027, 0, 0.2341], ["Se", "8j", 0.0709, 0.2708, 0.3322]]}}, "notes_on_the_results": {"notes": ["With a gap as narrow as this crystal's, r²SCAN+rVV10 can put the wrong valley lowest, as it does in Ge.", "The formation energy is relative to bcc Cs, black P (measured enthalpies usually start from red P or else from white P, which lies higher), trigonal Te and trigonal Se.", "No moments survive from a start with parallel spins.", "The band gap is indirect, from the zone-boundary point k = (1, 0, 0) to a point near k = (0, 0.49, 0). The least direct gap lies at the zone-boundary point k = (0.5, 0.5, 0). Here k is in the reciprocal axes of the conventional cell.", "In r²SCAN+rVV10, a gap as narrow as this crystal's is often half the real one, or less."], "on_the_method": {"known_error": "On compounds with a large volume per atom in our tests, it missed measured formation enthalpies by 0.06 eV per atom and volumes by 1.7% on average. Its competing phases and elements may have used any of our builds. Put on one zero, their energies agreed within 0.13 meV per atom in nine of ten, but about one magnetic run in fifty ended in another state."}}, "run_times": {"relaxation_and_ground_state": ["The learned potential PET-MAD, first guess at the structure, which DFT may not use (12 atoms): 11 s on 4 vCPUs (Intel Xeon).", "r²SCAN+rVV10 single point, 4 runs (12 atoms): from 14 s (30 k-points, light settings) to 31 s (3×3×3 k-mesh, spin-polarised) on 4 vCPUs (Intel Xeon), summing to 85 s.", "r²SCAN+rVV10 single point (12 atoms, 100 k-points): 13 s on 16 vCPUs (Intel Xeon).", "r²SCAN+rVV10 relaxation (12 atoms, 48 k-points, 9 steps): 16 s on 16 vCPUs (Intel Xeon).", "r²SCAN+rVV10 single point with band energies, 2 runs (12 atoms, 60 k-points): 10 s (bands at 20 k-points) and 26 s (bands at 115 k-points) on 16 vCPUs (Intel Xeon).", "r²SCAN+rVV10+SOC single point with band energies (12 atoms, 30 k-points, bands at 13 k-points): 37 s on 16 vCPUs (Intel Xeon).", "Together these used 34 vCPU-minutes."]}}